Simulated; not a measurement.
{"formula": "NiRhIr", "space_group": "I4mm", "property": "plasma frequency and Fermi velocity", "method": {"name": "r²SCAN", "program": "The DFT code and BoltzTraP2 26.3.1", "known_error": "In our tests on 28 metals, its plasma frequencies missed the measured ones by 13% in the median and were mostly too high, most of all in the magnets Fe and FeSn, at 1.7 and 2.6 times the measured."}, "notes": ["BoltzTraP2 interpolated the bands from 456 irreducible k-points. The sums over the Fermi surface are at 300 K, without spin–orbit coupling. The plasma frequency is Drude's, unscreened. All electrons are taken to have one mean free path λ, which isn't calculated. Correlations that make electrons heavier are left out."], "structure": {"cell": {"a": 2.68, "c": 10.753}, "sites": [["Ni", "2a", 0, 0, 0], ["Rh", "2a", 0, 0, 0.3351], ["Ir", "2a", 0, 0, 0.6598]], "relaxed_in": "r²SCAN", "starting_structure": "a calculated one from the Alexandria database"}, "values": {"plasma_frequency_eV": 7.56, "rms_fermi_velocity_1e5_m_per_s": 4.88, "resistivity_times_mean_free_path_1e-16_ohm_m2": 4.42, "lowest_plasma_frequency_eV": 7.41, "highest_plasma_frequency_eV": 7.63, "resistivity_times_mean_free_path_along_best_axis_1e-16_ohm_m2": 4.27, "resistivity_times_mean_free_path_along_worst_axis_1e-16_ohm_m2": 4.76}, "ground_state": {"method": "r²SCAN", "program": "dft", "energy_above_hull_meV_per_atom": 62, "magnetic_order": "none"}, "notes_on_the_results": {"notes": ["The plasma frequency is 7.63 eV in the ab plane and 7.41 along c, with a root mean square of 7.56. On their own k-mesh, these sums have 1.18 states per eV and atom at the Fermi level.", "The resistivity times λ is 4.27 × 10⁻¹⁶ Ω m² in the ab plane and 4.76 along c, with a harmonic mean of 4.42."]}, "run_times": {"this_property": ["r²SCAN single point with band energies, 3 runs (3 atoms, 1,125 k-points): from 16 s (bands at 161 k-points) to 27 s (bands at 456 k-points) on 4 vCPUs (Intel Xeon), summing to 65 s.", "BoltzTraP2, band interpolation and Boltzmann transport, 2 runs (3 atoms, 7 bands): 12 s (161 irreducible k-points) and 17 s (456 irreducible k-points) on 4 vCPUs (Intel Xeon).", "Together these used 6.3 vCPU-minutes."]}}